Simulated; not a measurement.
{"formula": "Y2Au3Ga5", "space_group": "Cmc2_1", "property": "Mössbauer parameters", "of": {"nucleus": "197Au"}, "method": {"name": "r²SCAN", "program": "dft", "known_error": "Those of linear gold(I) were 11 to 38% too small, and those of square-planar gold(III) up to 1.9 mm/s off, most of all where the measured one is near zero."}, "notes": ["Spin–orbit coupling is left out, which can move the gradients at and beside Au. In our tests it moved some heavy elements' by next to nothing, and Bi's in Bi₂Se₃ by over half.", "Where the asymmetry is near 1, the signs and Vzz's axis say little.", "The line was fitted to shifts from −1.47 to +2.45 mm/s, so one outside that range may be further off."], "caution": "Some of these results are doubtful; see the notes after them.", "values": {"sites": {"Au1": {"isomer_shift_mm_per_s": null, "quadrupole_splitting_mm_per_s": -1.34, "Vzz_1e21_V_per_m2": -11.2, "asymmetry": 0.93, "Vzz_axis": "at 32° to its shortest bond (to Ga)"}, "Au2": {"isomer_shift_mm_per_s": null, "quadrupole_splitting_mm_per_s": 0.49, "Vzz_1e21_V_per_m2": 4.62, "asymmetry": 0.1, "Vzz_axis": "at 70° to its shortest bond (to Ga)"}, "Au3": {"isomer_shift_mm_per_s": null, "quadrupole_splitting_mm_per_s": -0.92, "Vzz_1e21_V_per_m2": -8.08, "asymmetry": 0.7, "Vzz_axis": "along a"}}}, "structure": {"cell": {"a": 4.358, "b": 24.88, "c": 6.997}, "sites": [["Y", "4a", 0, 0.0173, 0], ["Y", "4a", 0, 0.3251, 0.0084], ["Au", "4a", 0, 0.1073, 0.7298], ["Au", "4a", 0, 0.2779, 0.5185], ["Au", "4a", 0, 0.4476, 0.785], ["Ga", "4a", 0, 0.1043, 0.3437], ["Ga", "4a", 0, 0.2065, 0.2225], ["Ga", "4a", 0, 0.2076, 0.8124], ["Ga", "4a", 0, 0.3826, 0.4815], ["Ga", "4a", 0, 0.4499, 0.1746]], "relaxed_in": "r²SCAN", "starting_structure": "a calculated one from the Alexandria database"}, "ground_state": {"method": "r²SCAN", "program": "dft", "energy_above_hull_meV_per_atom": 0, "magnetic_order": "none"}, "notes_on_the_results": {"notes": ["The parameters are for atoms at rest. Velocities are for the γ ray of 77.3 keV. The splitting has the sign of eQVzz, for the ground level's tabulated quadrupole moment Q of +547 mb (Stone, IAEA, INDC(NDS)-0833, 2021). A site's number counts its element's sites in the structure's order.", "At Au1 the isomer shift comes out as +4.24 mm/s.", "At Au2 the isomer shift comes out as +3.43 mm/s.", "At Au2, a coarser mesh of k-points changes the quadrupole splitting by 0.03 mm/s.", "At Au3 the isomer shift comes out as +4.09 mm/s.", "By Löwdin's projections in the DFT code, Au1's d orbitals hold 9.51 electrons, and dxy + dx²−y² − (dxz + dyz)/2 − dz² is +0.02, with z along the axis of Vzz; Au2's d orbitals hold 9.50 electrons, and dxy + dx²−y² − (dxz + dyz)/2 − dz² is −0.02, with z along the axis of Vzz; Au3's d orbitals hold 9.49 electrons, and dxy + dx²−y² − (dxz + dyz)/2 − dz² is +0.01, with z along the axis of Vzz. These counts move charge from anions to cations, so they compare only between sites with like neighbours, and to about 0.03 electron. A positive imbalance makes Vzz more positive, but uneven p orbitals, which aren't counted, often outweigh it.", "The isomer shift is against a source in Pt, from the density at the nucleus by a straight line that is fitted to the measured shifts of 12 sites. It misses those by nearly a fifth of their range, so the shift isn't given as a value."]}, "run_times": {"this_property": ["r²SCAN single point with electric field gradients (20 atoms, 560 k-points): 73 s on 16 vCPUs (Intel Xeon).", "r²SCAN single point with electric field gradients on a coarser k-mesh as a check (20 atoms, 288 k-points): 75 s on 4 vCPUs (Intel Xeon).", "r²SCAN single point (20 atoms, 288 k-points): 2.1 min on 16 vCPUs (Intel Xeon).", "Together these used 59 vCPU-minutes."]}}